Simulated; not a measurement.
{"formula": "Ta5VRu4", "space_group": "P4/mmm", "property": "magnetic moments under pressure", "method": {"name": "r²SCAN, from cells of slightly less and more volume with the shape and atoms relaxed, at 0 K", "program": "dft", "known_error": "In our tests of r²SCAN on three strongly magnetic metals, the net moment's fall with pressure was within 12% of the measured one in two of them, but three times too small in YFe₂, and in 29 crystals whose d ln m/d ln V was 1 or more, another meta-GGA found no magnetic order in half, and typically differed by a factor of two in the rest."}, "notes": ["The values leave out spin–orbit coupling."], "caution": "The crystal's structure or ground state is in some doubt; see the notes after the results.", "structure": {"cell": {"a": 3.104, "c": 16.307}, "sites": [["Ta", "1a", 0, 0, 0], ["Ta", "2g", 0, 0, 0.204], ["Ta", "2g", 0, 0, 0.4053], ["V", "1d", 0.5, 0.5, 0.5], ["Ru", "2h", 0.5, 0.5, 0.1107], ["Ru", "2h", 0.5, 0.5, 0.302]], "relaxed_in": "r²SCAN", "starting_structure": "a calculated one from the Alexandria database"}, "values": {"log_moment_slope_with_log_volume": -1.47, "hydrostatic_bulk_modulus_GPa": 251}, "ground_state": {"method": "r²SCAN", "program": "dft", "energy_above_hull_meV_per_atom": 56, "magnetic_order": "ferromagnetic", "kind_of_order_is_decided_in_this_method": false}, "notes_on_the_results": {"notes": ["With 2% less and more volume (steps of 0.02 in ln V), and the shape and atoms relaxed, in the same magnetic order, the pressure changes by +5.22 and −4.80 GPa, which is a bulk modulus of 251 GPa. Each 1% of volume changes a by 0.30% and c by 0.41%.", "The integral of the spin density's size, which is 0.09 μB per atom, changes by +2.82% when squeezed and by −3.05% when stretched, so d ln m/d ln V is −1.47. The net moment changes by +0.040 and −0.041 μB per formula unit.", "The remaining notes are on the crystal's structure and ground state.", "The magnetic order is undecided, since the lowest states are too close to rank with confidence. DFT often gives a metal weak moments that the real one lacks, so this one's may not be real."]}, "run_times": {"this_property": ["r²SCAN relaxation in a fixed cell, 7 runs (10 atoms, 576 k-points, spin-polarised): from 46 s to 88 s (both of those: 4 steps) on 16 vCPUs (Intel Xeon), summing to 7.8 min."]}}